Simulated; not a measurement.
{"property": "formation energy and charge levels of a defect in a 2D semiconductor or insulator", "host": "monolayer phosphorene (black phosphorus)", "formula": "P", "defect": "an adatom of vanadium (V)", "symbol": "V_ad", "series": ["Adatoms on monolayer phosphorene, with what is put in changing", "Monolayers with V as an adatom, with the host changing"], "method": "Plane-wave PAW DFT in our DFT code, on a free-standing monolayer that repeats only in its plane, with no symmetry and no vibrations. r²SCAN+rVV10 made 126 rough relaxations in a cell of 48 sites at one k-point, from different sites, remade bonds, random moves and net spins, and from the lowest neutral shapes among 120 relaxations in a learned potential. The search had no starts from the learned potential PET-MAD. In 3,051 other cases its starts gave a neutral form over 0.1 eV (4% of a typical gap) below the other first starts' in 1.0%, and such a form of another defect in 2.4%. That test covered only neutral states. r²SCAN+rVV10 relaxed the lowest few at each charge in the main cell of 144 sites at Γ, and HSE06, which has no dispersion here, relaxed the lowest few of those, and each charge's shape at the next. r²SCAN+rVV10 also tried HSE06's lowest. rev-vdW-DF2 relaxed only r²SCAN+rVV10's lowest, or failing that HSE06's. Each of these three functionals has its own lattice, which is held. Forces were brought under 0.025 eV/Å. The charges from −2 to +2 were tried. The screened hybrid is a single point on HSE06's structure. It is r²SCAN with a share of exact exchange that follows the sheet's calculated screening, from 7% at short range to 100% at long range. Spin–orbit coupling is only in the values that name it, which are single points with any moment along the normal. Each listed charge's lowest state in the main cell was tested by our DFT code's search for lower electronic states. A charged cell is corrected to a lone defect by our own form of the dielectric-slab correction (after Komsa and others, Phys. Rev. X 4, 031044), with r²SCAN+rVV10's static polarisabilities and the far atoms' potentials.", "lab_check_and_known_error": "This kind missed its lab check for levels, sites and ionisation energies, and passed it for the type of doping. The levels were measured by tunnelling in Mo and W dichalcogenides on substrates, while these sheets are free, and are themselves uncertain by 0.1 to 0.35 eV. With spin–orbit shifts added, HSE06's one-electron levels missed 21 measured depths by 0.30 eV on average (14% of the gap, against a mark of 10%), mostly by being shallower, and ordered 87% of clearly different pairs rightly. Its charge transition levels missed 12 by 0.29 eV (15%), the screened hybrid's by 0.27 (14%), and both ordered only 55% rightly. HSE06 had the measured type of doping in 24 of 26 cases, and the site, shape or spin in 10 of 14, some of them measured on thicker crystals, and two hosts' ionisation energies missed by 3% on average. Before doubtful measurements were set aside those were 25 of 29, 10 of 15 and, for three hosts, 6%. No formation energy was checked against a measurement. In r²SCAN+rVV10, and mostly in Mo and W dichalcogenides, a cell about twice as large moved formation energies and levels by 0.02 eV on average (under 1% of the mean energy or gap), though a shallow carrier's can move by 0.2. In that functional VASP repeated 49 formation energies to 0.02 eV on average (0.7% of their mean size), and 99 levels to under 0.01 eV (0.3% of the gap). In 59 cases from across this kind, a search with three times the starts found an HSE06 state that was over 0.1 eV lower (4% of a typical gap) at 10 of 195 charges, by up to 0.85 eV, though at none in a Mo or W dichalcogenide.", "definitions": "A defect counts as named while its guests stay near their sites and no other atom leaves its own by most of a bond. Other defects of the same atoms, such as swaps, weren't searched in full. Charge transition levels are thermodynamic, between the lowest shapes and spins found at each charge, and include the weakly screened energy of charging a sheet in vacuum. Of the band gaps, only the screened hybrid's and G₀W₀'s have that energy too, so a level just beyond another method's edge (a negative depth) can be inside a free sheet's gap. The screened hybrid's depths can be a few tenths of an eV too large, as its gap is mostly wider than G₀W₀'s and lacks spin–orbit coupling. A substrate or a dielectric would narrow the gap, and make donors and acceptors shallower. A carrier spreads over the cell if its mean weight on the outer half of the atoms is over 60% of that on all. A charge that is only such a carrier isn't counted, and a method that doesn't hold a charge has no value for its levels. A defect that is positive at mid-gap acts as a donor, and one that is negative as an acceptor, while a neutral one may still be a deep trap. There two charges are given where a level lies within 0.1 eV, and a neutral defect's spread carrier counts as given up. The screening length is 2π times the in-plane polarisability. One-electron levels are Kohn–Sham eigenvalues above that method's valence band, aligned by the far atoms with no charge correction. They're among the ten bands on either side of the last filled one, less those that spread over the cell. Without spin or spin–orbit coupling each holds two electrons. HSE06's solid reservoirs have r²SCAN+rVV10's cells, which are scaled to its own minimum unless they hold layers, chains or molecules. In a limit that is rich in one of the host's elements, the monolayer sets the other's, and no further compound is considered. A method in which the monolayer is unstable against its elements has no such limits. Heights count from the bent sheet, and nearest atoms are in Å from the defect's middle, with z along the normal. Moments are Hirshfeld's. A small v is a vacancy.", "notes": ["HSE06 suits metals poorly, so its formation energies that rest on metallic vanadium are less sure, though the levels don't rest on that. In HSE06, r²SCAN+rVV10 and rev-vdW-DF2 that metal has a cohesion of about 3.5, 4.9 and 5.6 eV an atom.", "In HSE06 and r²SCAN+rVV10 neutral V_ad is metastable, since the same atoms are lower as another defect, which is described at the end. No barrier between them was calculated, and no other neutral value is of that form.", "In r²SCAN+rVV10 the level to the charge +2 lies well inside the valence band, and isn't listed.", "At the charge -2, HSE06 didn't hold a further electron at the defect.", "In the screened hybrid the charge -1 is stable over less than 0.15 eV, which is within the method's error."], "host_values": {"lattice_constants_Å": {"HSE06": [3.284, 4.583], "r²SCAN+rVV10": [3.288, 4.587], "rev-vdW-DF2": [3.309, 4.541]}, "bonds_in_HSE06_Å": {"P–P": [2.2, 2.23]}, "band_gap_eV": {"HSE06": 1.6, "screened hybrid": 2.15, "r²SCAN+rVV10": 1.03, "rev-vdW-DF2": 0.78, "r²SCAN+rVV10 with spin–orbit coupling": 1.03, "G₀W₀ from r²SCAN, on HSE06's structure": 2.18}, "valence_band_from_the_vacuum_eV": {"HSE06": -5.46, "screened hybrid": -5.76, "r²SCAN+rVV10": -5.2, "rev-vdW-DF2": -5.16, "r²SCAN+rVV10 with spin–orbit coupling": -5.2}, "static_screening_length_in_r²SCAN+rVV10_Å": 32.4}, "formation_energy_when_neutral_eV": {"caution": "Some of these results are doubtful; see the notes after them.", "from non-magnetic bcc V": {"HSE06": 1.48, "r²SCAN+rVV10": 2.15, "rev-vdW-DF2": 2.44}, "notes_on_the_results": {"caution": ["At the charge 0 the same atoms were 1.4 eV lower as another defect, in HSE06, which isn't counted."]}}, "energy_released_as_the_free_neutral_atom_joins_the_sheet_eV": {"HSE06": 2.04, "r²SCAN+rVV10": 2.76, "rev-vdW-DF2": 3.12}, "charge_with_the_Fermi_level_at_mid_gap": {"HSE06": "+1 or 0", "screened hybrid": "+1 or 0", "r²SCAN+rVV10": "0", "rev-vdW-DF2": "0"}, "charges_stable_within_the_gap": {"HSE06": [1, 0], "screened hybrid": [1, 0, -1]}, "charge_transition_levels": [{"transition": "(+1/0)", "caution": "Some of these results are doubtful; see the notes after them.", "from_the_vacuum_eV": {"HSE06": -4.61, "screened hybrid": -4.74, "r²SCAN+rVV10": -4.84, "rev-vdW-DF2": -5.07, "r²SCAN+rVV10 with spin–orbit coupling": -4.84}, "above_the_valence_band_eV": {"HSE06": 0.85, "screened hybrid": 1.01, "r²SCAN+rVV10": 0.36, "rev-vdW-DF2": 0.08, "r²SCAN+rVV10 with spin–orbit coupling": 0.35}, "below_the_conduction_band_eV": {"HSE06": 0.75, "screened hybrid": 1.14, "r²SCAN+rVV10": 0.68, "rev-vdW-DF2": 0.7, "r²SCAN+rVV10 with spin–orbit coupling": 0.68}, "notes_on_the_results": {"caution": ["At the charge +1 the same atoms were 0.2 eV lower as another defect, in r²SCAN+rVV10's rough search, which isn't counted. At the charge 0 the same atoms were 1.4 eV lower as another defect, in HSE06, which isn't counted."]}}, {"transition": "(0/-1)", "caution": "Some of these results are doubtful; see the notes after them.", "from_the_vacuum_eV": {"HSE06": -3.62, "screened hybrid": -3.71, "r²SCAN+rVV10": -3.9, "r²SCAN+rVV10 with spin–orbit coupling": -3.9}, "above_the_valence_band_eV": {"HSE06": 1.84, "screened hybrid": 2.05, "r²SCAN+rVV10": 1.29, "r²SCAN+rVV10 with spin–orbit coupling": 1.29}, "below_the_conduction_band_eV": {"HSE06": -0.25, "screened hybrid": 0.1, "r²SCAN+rVV10": -0.26, "r²SCAN+rVV10 with spin–orbit coupling": -0.26}, "notes_on_the_results": {"caution": ["The defect overlaps its images, so this value depends on the cell's size. In r²SCAN+rVV10 it moves by +0.14 eV from Γ to the zone's boundary. At the charge 0 the same atoms were 1.4 eV lower as another defect, in HSE06, which isn't counted. At the charge -1 the same atoms were 1.7 eV lower as another defect, in r²SCAN+rVV10's rough search, which isn't counted."]}}], "agreement_of_the_methods": "HSE06, r²SCAN+rVV10 and rev-vdW-DF2 agree on the sign of the formation energy from the elements, and span 0.96 eV, or 39% of the largest. HSE06, screened hybrid, r²SCAN+rVV10 and rev-vdW-DF2 agree on its charge at mid-gap, though a level lies close to there. From the vacuum, the 4 functionals' (+1/0) levels span 0.46 eV, or 29% of HSE06's gap. From the vacuum, the 3 functionals' (0/-1) levels span 0.28 eV, or 18% of HSE06's gap.", "states": [{"charge": 1, "method": "HSE06", "net_spin_μB": 4, "structure": "One V lies 1.43 Å beyond the sheet's outer plane of atoms, in a hollow, with 4 P at 2.46, 2.50 (×2) and 3.10 Å.", "largest_moments_μB": ["V 3.37", "P 0.10", "P 0.10", "P 0.09", "P 0.06"], "Bader_charges_e": ["V +0.93"], "one_electron_levels_in_the_gap_eV": {"HSE06": ["1.36: up, empty, 77% on P, 23% on V", "1.32: down, empty, 91% on P, 9% on V"], "r²SCAN+rVV10 with spin–orbit coupling": ["0.19: filled", "0.76 (×2): empty", "0.87: empty"]}, "charge_correction_eV": 0.67, "nearest_atoms": ["V 0.00 0.00 2.35", "P 0.00 1.94 0.83", "P 1.60 -1.22 0.87", "P -1.60 -1.22 0.87", "P 0.00 -2.73 0.89"], "next_states_found": [{"higher_by_eV": {"HSE06": 0.36}, "net_spin_μB": 2, "structure": "One P lies 0.64 Å outwards and 0.77 Å sideways from a site of P, with 2 P at 2.14 and 2.16 Å and 1 V at 2.34 Å. From it, that site's other neighbours are 1 P at 3.06 Å. One V lies 0.70 Å beyond the sheet's outer plane of atoms, in a hollow, with 5 P at 2.34, 2.44, 2.51, 2.73 and 2.90 Å. The sheet bends by 0.3 Å across the cell. Its moments are opposed (a broken-symmetry state), so this isn't a true gap between multiplets."}]}, {"charge": 0, "method": "HSE06", "net_spin_μB": 3, "structure": "One V lies 1.47 Å beyond the sheet's outer plane of atoms, in a hollow, with 4 P at 2.40, 2.44 (×2) and 3.06 Å. The sheet bends by 0.2 Å across the cell.", "largest_moments_μB": ["V 3.08", "P 0.05", "P 0.05"], "Bader_charges_e": ["V +0.89"], "one_electron_levels_in_the_gap_eV": {"HSE06": ["0.40: up, filled, 64% on V, 36% on P", "1.53: up, empty, 86% on P, 14% on V", "1.04: down, filled, 85% on P, 15% on V"], "r²SCAN+rVV10 with spin–orbit coupling": ["0.01: filled", "0.49: filled", "0.64: filled", "0.96: empty"]}, "nearest_atoms": ["V 0.00 0.00 2.34", "P 0.00 1.85 0.81", "P 1.55 -1.15 0.85", "P -1.55 -1.15 0.85", "P 0.00 -2.70 0.90"], "next_states_found": [{"higher_by_eV": {"HSE06": 0.02}, "net_spin_μB": 3, "structure": "One V lies 1.10 Å beyond the sheet's outer plane of atoms, in a hollow, with 4 P at 2.27, 2.37, 2.49 and 2.56 Å. Of the host's atoms, these have drawn apart: P–P from 2.20 to 3.17 Å. The sheet bends by 0.4 Å across the cell."}, {"higher_by_eV": {"HSE06": 0.1}, "net_spin_μB": 5, "structure": "One V lies 1.38 Å beyond the sheet's outer plane of atoms, in a hollow, with 4 P at 2.41 (×2), 2.44 and 2.95 Å."}]}, {"charge": -1, "method": "HSE06", "net_spin_μB": 4, "structure": "One V lies 1.50 Å beyond the sheet's outer plane of atoms, in a hollow, with 4 P at 2.43, 2.45 (×2) and 3.03 Å. The sheet bends by 0.2 Å across the cell.", "largest_moments_μB": ["V 3.34", "P 0.10", "P 0.10", "P 0.07"], "Bader_charges_e": ["V +0.77"], "one_electron_levels_in_the_gap_eV": {"HSE06": ["0.08: up, filled, 58% on V, 42% on P", "0.66: up, filled, 66% on V, 34% on P", "1.39: up, filled, 78% on P, 22% on V", "1.23: down, filled, 90% on P, 10% on V"], "r²SCAN+rVV10 with spin–orbit coupling": ["0.18: filled", "0.67: filled", "0.79: filled", "0.87: filled"]}, "charge_correction_eV": 0.55, "nearest_atoms": ["V 0.00 0.00 2.38", "P 0.00 1.89 0.86", "P 1.57 -1.13 0.88", "P -1.57 -1.13 0.88", "P 0.00 -2.67 0.95"], "next_states_found": [{"higher_by_eV": {"HSE06": 0.04}, "net_spin_μB": 4, "structure": "One V lies 1.05 Å beyond the sheet's outer plane of atoms, in a hollow, with 4 P at 2.34 (×2) and 2.50 (×2) Å. Of the host's atoms, these have drawn apart: P–P from 2.20 to 3.32 Å. The sheet bends by 0.3 Å across the cell."}]}], "lowest_neutral_shapes_of_the_search": [{"method": "r²SCAN+rVV10, roughly, in the small cell", "above_the_lowest_eV": 0.0, "net_spin_μB": 3, "structure": "One V lies 1.08 Å beyond the sheet's outer plane of atoms, in a hollow, with 4 P at 2.25, 2.34, 2.48 and 2.53 Å. Of the host's atoms, these have drawn apart: P–P from 2.21 to 3.10 Å. The sheet bends by 0.2 Å across the cell."}, {"method": "r²SCAN+rVV10, roughly, in the small cell", "above_the_lowest_eV": 0.04, "net_spin_μB": 5, "structure": "One V lies 1.32 Å beyond the sheet's outer plane of atoms, in a hollow, with 4 P at 2.39 (×3) and 2.94 Å."}], "the_same_neutral_atoms_as_another_defect": {"lower_by_eV": {"HSE06": 1.42, "r²SCAN+rVV10": 1.66}, "method": "HSE06", "net_spin_μB": 1, "structure": "One V lies in the sheet's middle plane, in a hollow, with 8 P at 2.46 (×4), 2.57 (×2) and 2.70 (×2) Å. Of the host's atoms, these have drawn apart: P–P from 2.23 to 3.66 Å and P–P from 2.23 to 3.67 Å. The sheet bends by 0.6 Å across the cell."}, "run_times": ["r²SCAN+rVV10 single point in our DFT code (48 atoms): 12 s on 4 vCPUs (AMD EPYC).", "r²SCAN+rVV10 rough relaxations of the search, up to eight in turn, in our DFT code, 24 runs (49 atoms): 82 to 3,400 s each on 4 vCPUs (AMD EPYC 9755).", "relaxations with a learned potential, and not DFT (49 atoms): 4 s on one shared H100.", "r²SCAN+rVV10 single point in our DFT code, 5 runs (144 to 145 atoms): 32 to 233 s each on 16 vCPUs (AMD EPYC, AMD EPYC 9755).", "r²SCAN+rVV10 relaxation in our DFT code, 17 runs (145 atoms): 270 to 581 s each on 16 vCPUs (AMD EPYC 9755).", "HSE06 single point in our DFT code (144 atoms): 13 s on one H200.", "HSE06 relaxation in our DFT code, 14 runs (145 atoms): 20 to 31 s each on one H100.", "r²SCAN+rVV10 search for a lower electronic state in our DFT code, 5 runs (145 atoms): 404 to 619 s each on 16 vCPUs (AMD EPYC 9755, Intel Xeon 6975P-C).", "HSE06 search for a lower electronic state in our DFT code, 6 runs (145 atoms): 41 to 72 s each on one H100.", "screened hybrid single point in our DFT code (144 atoms): 35 s on one H200.", "screened hybrid single point with a search for a lower electronic state in our DFT code, 3 runs (145 atoms): 140 to 161 s each on one H100.", "rev-vdW-DF2 single point in our DFT code (144 atoms): 20 s on 16 vCPUs (AMD EPYC).", "rev-vdW-DF2 relaxation with a search for a lower electronic state in our DFT code, 3 runs (145 atoms): 310 to 458 s each on 16 vCPUs (AMD EPYC 9755).", "r²SCAN+rVV10 spin–orbit single point in our DFT code (144 atoms): 10 s on one H100.", "r²SCAN+rVV10 spin–orbit single point with a search for a lower electronic state in our DFT code, 3 runs (145 atoms): 41 to 51 s each on one H100."]}